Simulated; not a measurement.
{"title": "SiH₄(g) → SiH₃* + H*, at two neighbouring rebonded atoms at a step's foot (bare Si and bare Si) on otherwise H-covered Si(001)-2×1 with rebonded SB steps", "sort": "dissociative adsorption", "process": "epitaxy on Si from the vapour, or its doping, pretreatment or contamination", "equation": "SiH₄(g) → SiH₃* + H*", "surface": "H-covered Si(001)-2×1 with rebonded SB steps: a strip of the top layer, three dimers long, that repeats every eight surface spacings. The steps cross its dimer rows, and the lower terrace's first atoms are bonded to their edges. Each dangling bond bears H, except at the reacting site. The site is two neighbouring rebonded atoms at a step's foot (Si and Si), which are bare. What it costs to uncover a site isn't counted. In the equation, * marks a group on the surface.", "molecules": ["silane"], "series": [{"series": "dissociative adsorption, as the face changes (reaction: SiH₄(g) → SiH₃* + H*; crystal: Si; cover of the other sites: H)", "what_changes": "the face", "here": "(001)-2×1 with rebonded SB steps, at two neighbouring rebonded atoms at a step's foot (bare Si and bare Si)"}, {"series": "dissociative adsorption, as the cover of the other sites changes (reaction: SiH₄(g) → SiH₃* + H*; crystal: Si; face: (001)-2×1 with rebonded SB steps; at two neighbouring rebonded atoms at a step's foot (bare Si and bare Si))", "what_changes": "the cover of the other sites", "here": "H"}, {"series": "dissociative adsorption, as the reaction changes (crystal: Si; face: (001)-2×1 with rebonded SB steps; cover of the other sites: H; at two neighbouring rebonded atoms at a step's foot (bare Si and bare Si))", "what_changes": "the reaction", "here": "SiH₄(g) → SiH₃* + H*"}, {"series": "dissociative adsorption, as the site changes (reaction: SiH₄(g) → SiH₃* + H*; crystal: Si; face: (001)-2×1 with rebonded SB steps; cover of the other sites: H)", "what_changes": "the site", "here": "at two neighbouring rebonded atoms at a step's foot (bare Si and bare Si)"}, {"series": "dissociative adsorption, as the site's atoms change (reaction: SiH₄(g) → SiH₃* + H*; crystal: Si; face: (001)-2×1 with rebonded SB steps; cover of the other sites: H; site: two neighbouring rebonded atoms at a step's foot)", "what_changes": "the site's atoms", "here": "at two neighbouring rebonded atoms at a step's foot (bare Si and bare Si)"}], "method": {"slab": "The slab has 7 atomic layers, and was built at the bulk's r²SCAN+rVV10 lattice constants. Its lowest two layers are held, as is the underside's ending of H. The top's reconstruction and cover were chosen, and weren't tested against others. For this record DFT relaxed all but the 128 held atoms of the slab's 294 (Si₂₀₄H₉₀), in a periodic cell of 15.37 by 30.75 Å at 90° (4.73 nm²) that is 25 Å high.", "dft": "Plane-wave PAW DFT in our DFT code, with a cutoff of 510 eV (around which the plane waves fade out), the single k-point (0.25, 0.25), Gaussian smearing of 0.02 eV and a dipole correction. Each gas is one molecule in a box, at the same cutoff. Structures were converged on r²SCAN+rVV10's own forces, to 0.03 eV/Å unless a doubt says otherwise, by our optimiser, in which a learned potential only chooses the next point. Each energy is then a single point with a search for lower electronic states, magnetic ones included. The values in HSE06-D3(BJ), rev-vdW-DF2 and RPBE are such single points on r²SCAN+rVV10's structures, and not those methods' own minima or saddles. RPBE has no dispersion term, so can put a state that dispersion binds, as it does a large adsorbed molecule, far too high.", "search": "Paths were searched with the potential PET-MAD (PET-MAD-S 1.6, learned from r²SCAN without spin), with D3(BJ) added. From 2 choices of reacting atoms it relaxed 98 poses with the bonds half made, tried to climb from 5 of them to saddles, and drove the bonds from 10 other starts, and found 10 paths, repeats included. 3 of the lowest paths were then tried in DFT. The record gives one that runs downhill from the gas if there is one, and otherwise the lowest, preferring those without side reactions. Each saddle has a negative curvature in DFT, and was followed down on both sides. A lower path, or another reaction altogether, may exist. Any barrier between the gas and the path's start wasn't searched for in DFT.", "zero_point_terms": "They are harmonic, from the vibrations of 12 atoms at and around the reacting bonds, with all the others held. Each is for r²SCAN+rVV10's own states, and needn't suit a method whose value is between others."}, "known_errors": ["This sort of step missed our check against measurements. Against 3 measured activation energies of hydrides' and HCl's sticking on Si(001) and Ge(001), with zero-point terms added and the lowest of our mechanisms for each, r²SCAN+rVV10 was off by 0.33 eV on average (98% of their mean size), and too low in each. On the same structures the error was 0.26 eV (77%) in HSE06-D3(BJ), 0.21 eV (62%) in rev-vdW-DF2, 0.19 eV (57%) in RPBE. An apparent activation energy of sticking is only a rough measure of the saddle's energy from the gas.", "In 94 random steps of this kind, a second search with two to four times the tries found a path more than 0.1 eV lower, or one with no barrier, in 6, where barriers averaged 1.0 eV. Six slower ones hadn't ended, and neither search can find a mechanism that wasn't among its routes.", "On our structures, mostly of non-metals, VASP's single points repeated 133 of r²SCAN+rVV10's barriers to 0.008 eV on average (1% of their mean size), and 159 reaction energies to 0.012 eV (1%). A finer k-mesh moved such values by under 0.01 eV on average (under 1%), and by 0.17 eV at most.", "Energies are electronic ones, extrapolated to no smearing, with no zero-point, thermal or entropy terms and no spin–orbit coupling. They hold for this slab and coverage, and the slab's size wasn't varied for this case."], "reacting_bonds": {"site_and_mechanism": "SiH₃ goes to a surface Si atom and H to the other", "bonds_to_form": ["Si295–Si24", "H296–Si23"], "bonds_to_break": ["Si295–H296"]}, "outcome": "One saddle was found on the path.", "values": [{"quantity": "barrier", "definition": "The energy of the saddle less that of the path's start.", "eV": {"r²SCAN+rVV10": 0.12, "HSE06-D3(BJ)": 0.08, "rev-vdW-DF2": -0.06, "RPBE": -0.02}, "agreement": "The slab's 3 methods with dispersion disagree on the sign, and span 0.18 eV, or 150% of r²SCAN+rVV10's value.", "zero_point_term_to_add_eV": {"r²SCAN+rVV10": -0.05}}, {"quantity": "saddle's energy from the gas", "definition": "The energy of the saddle less that of the reactants apart. It's negative where the saddle lies below the gas's level.", "eV": {"r²SCAN+rVV10": -0.09, "HSE06-D3(BJ)": -0.23, "rev-vdW-DF2": -0.29, "RPBE": 0.09}, "agreement": "The slab's 3 methods with dispersion agree on the sign, and span 0.20 eV. RPBE, without dispersion, has the opposite sign to r²SCAN+rVV10.", "zero_point_term_to_add_eV": {"r²SCAN+rVV10": -0.03}}, {"quantity": "reverse barrier", "definition": "The energy of the saddle less that of the path's end.", "eV": {"r²SCAN+rVV10": 2.4, "HSE06-D3(BJ)": 2.39, "rev-vdW-DF2": 2.18, "RPBE": 2.2}, "agreement": "The slab's 3 methods with dispersion span 0.22 eV, or 9% of r²SCAN+rVV10's value.", "zero_point_term_to_add_eV": {"r²SCAN+rVV10": -0.08}}, {"quantity": "largest rise", "definition": "Each method's own largest rise from one state to a later one, between the reactants and the products, among the states that it calculated. In r²SCAN+rVV10 it's from the path's start to the saddle.", "eV": {"r²SCAN+rVV10": 0.12, "HSE06-D3(BJ)": 0.08, "rev-vdW-DF2": 0.0, "RPBE": 0.11}, "agreement": "The slab's 3 methods with dispersion span 0.12 eV, or 100% of r²SCAN+rVV10's value.", "zero_point_term_to_add_eV": {"r²SCAN+rVV10": -0.05}}, {"quantity": "adsorption energy", "definition": "The energy of the path's start less that of the reactants apart. It's negative where the gas binds, before it reacts. Only places near the reacting sites were searched.", "eV": {"r²SCAN+rVV10": -0.21, "HSE06-D3(BJ)": -0.31, "rev-vdW-DF2": -0.23, "RPBE": 0.11}, "agreement": "The slab's 3 methods with dispersion agree on the sign, and span 0.10 eV, or 48% of r²SCAN+rVV10's value. RPBE, without dispersion, has the opposite sign to r²SCAN+rVV10.", "zero_point_term_to_add_eV": {"r²SCAN+rVV10": 0.02}}, {"quantity": "reaction energy", "definition": "The energy of the path's end less that of the reactants apart. It's negative where the step releases energy. The product is the minimum in which this path ends, and may not be the lowest.", "eV": {"r²SCAN+rVV10": -2.49, "HSE06-D3(BJ)": -2.62, "rev-vdW-DF2": -2.47, "RPBE": -2.1}, "agreement": "The slab's 3 methods with dispersion agree on the sign, and span 0.15 eV, or 6% of r²SCAN+rVV10's value. RPBE, without dispersion, has the same sign as r²SCAN+rVV10.", "zero_point_term_to_add_eV": {"r²SCAN+rVV10": 0.05}}], "rate_constants": {"about": "log₁₀ of rates in s⁻¹ over one saddle at one site, by harmonic transition-state theory. Each takes its method's energies, and r²SCAN+rVV10's quantum vibrations of the atoms that the zero-point terms cover, with those under 50 cm⁻¹ raised to that. The spread is that of the methods with dispersion. It isn't the whole error, since tunnelling, other paths, anharmonic motion and the other atoms' entropy are left out. None is given where a barrier is too low for the theory, or from a molecule that the method binds by under 3kT. They haven't been checked against measurements, and aren't rates of growth or etching.", "tables": [{"of": "From the gas over the saddle. It's for a free site and an ideal gas at 1 Torr, and holds while adsorbed molecules mostly desorb again. None is given where they would mostly fill the site.", "rates": [{"celsius": 400, "log10_per_second": {"r²SCAN+rVV10": 4.4, "HSE06-D3(BJ)": null, "rev-vdW-DF2": null, "RPBE": 3.0}}, {"celsius": 600, "log10_per_second": {"r²SCAN+rVV10": 4.4, "HSE06-D3(BJ)": null, "rev-vdW-DF2": null, "RPBE": 3.3}}, {"celsius": 800, "log10_per_second": {"r²SCAN+rVV10": 4.4, "HSE06-D3(BJ)": null, "rev-vdW-DF2": null, "RPBE": 3.5}}, {"celsius": 1000, "log10_per_second": {"r²SCAN+rVV10": 4.4, "HSE06-D3(BJ)": null, "rev-vdW-DF2": null, "RPBE": 3.7}}]}, {"of": "From the path's start over the saddle. The molecule can desorb instead, so this doesn't rank gases by how readily they react.", "rates": [{"celsius": 400, "log10_per_second": {"r²SCAN+rVV10": 11.1, "HSE06-D3(BJ)": 11.4, "rev-vdW-DF2": null, "RPBE": null}}, {"celsius": 600, "log10_per_second": {"r²SCAN+rVV10": null, "HSE06-D3(BJ)": 11.5, "rev-vdW-DF2": null, "RPBE": null}}, {"celsius": 800, "log10_per_second": {"r²SCAN+rVV10": null, "HSE06-D3(BJ)": 11.5, "rev-vdW-DF2": null, "RPBE": null}}]}, {"of": "Backwards from the path's end over the saddle.", "rates": [{"celsius": 400, "log10_per_second": {"r²SCAN+rVV10": -4.0, "HSE06-D3(BJ)": -3.9, "rev-vdW-DF2": -2.3, "RPBE": -2.5}, "spread_in_decades": 1.7}, {"celsius": 600, "log10_per_second": {"r²SCAN+rVV10": 0.1, "HSE06-D3(BJ)": 0.1, "rev-vdW-DF2": 1.3, "RPBE": 1.2}, "spread_in_decades": 1.2}, {"celsius": 800, "log10_per_second": {"r²SCAN+rVV10": 2.6, "HSE06-D3(BJ)": 2.7, "rev-vdW-DF2": 3.6, "RPBE": 3.6}, "spread_in_decades": 1.0}, {"celsius": 1000, "log10_per_second": {"r²SCAN+rVV10": 4.4, "HSE06-D3(BJ)": 4.4, "rev-vdW-DF2": 5.2, "RPBE": 5.2}, "spread_in_decades": 0.8}]}]}, "notes": ["In the potential, 1 of the 10 paths that were found reached the product with no saddle."], "states": {"about": "All of these are r²SCAN+rVV10's, unless a key names another method. An atom's number is its place in the cell, and a bonded neighbour is any atom within about 1.3 times the sum of the covalent radii, which at a saddle can be a mere contact. Energies count from the surface before the step, with any arriving gas far away. An imaginary wavenumber is from DFT's curvature along a direction that the optimiser's model gave, so its size is a lower limit. Stiff vibrations are the harmonic ones above 1300 cm⁻¹, of the atoms around the reacting bonds alone. Bader's charges are left out where their basins were doubtful, and on a slab with covalent bonds between like atoms, where their signs can mislead. Löwdin's are on another scale, and are too positive by the electrons that their orbitals miss, as their mean shows. Atoms' moments are Hirshfeld's. A slab's gap and edges are those of the whole thin slab at its k-points, surface states and underside included, so they aren't the material's own. Those points omit Γ, so they can overstate even the slab's gap, and serve only to compare states. Where a molecule has no bound empty level, its LUMO is a state of its box. The dipole is the whole cell's, and is positive where its positive end is on top.", "in_order": [{"state": "the surface before the step", "is": "a minimum", "bonded_neighbours_Å": {"Si23": "Si55 2.37, Si54 2.38, Si27 2.50", "Si24": "Si55 2.37, Si56 2.38, Si28 2.50"}, "loewdin_charges_e": {"Si23": 0.04, "Si24": 0.04, "mean of all atoms": 0.04}, "moments_muB": {"cell": 0.0, "Si24": -0.59, "Si23": 0.59}, "gap_eV": {"r²SCAN+rVV10": 1.2, "HSE06-D3(BJ)": 1.56}, "band_edges_from_the_vacuum_eV": {"r²SCAN+rVV10": {"highest_filled": -5.09, "lowest_empty": -3.89}, "HSE06-D3(BJ)": {"highest_filled": -5.27, "lowest_empty": -3.71}}, "dipole_e_Å": 0.45}, {"state": "the arriving gas", "is": "a molecule of SiH₄", "lengths_Å": {"Si295–H296": 1.48}, "stiff_vibrations_per_cm": [2237, 2242, 2243, 2244], "bonded_neighbours_Å": {"Si295": "H298 1.48, H297 1.48, H296 1.48, H299 1.48", "H296": "Si295 1.48"}, "loewdin_charges_e": {"Si295": 0.56, "H296": -0.08, "mean of all atoms": 0.05}, "homo_lumo_gap_eV": {"r²SCAN+rVV10": 8.81, "HSE06-D3(BJ)": 9.0}}, {"state": "the path's start", "is": "a minimum", "energy_eV": -0.21, "lengths_Å": {"Si295–Si24": 3.85, "H296–Si23": 3.55, "Si295–H296": 1.49}, "stiff_vibrations_per_cm": [2207, 2224, 2232, 2234], "bonded_neighbours_Å": {"Si23": "Si55 2.38, Si54 2.38, Si27 2.50", "Si24": "Si55 2.37, Si56 2.38, Si28 2.50", "Si295": "H298 1.48, H299 1.48, H297 1.48, H296 1.49", "H296": "Si295 1.49"}, "loewdin_charges_e": {"Si23": 0.03, "Si24": 0.03, "Si295": 0.54, "H296": -0.11, "mean of all atoms": 0.04}, "moments_muB": {"cell": 0.0, "Si23": 0.57, "Si24": -0.55}, "gap_eV": {"r²SCAN+rVV10": 1.21, "HSE06-D3(BJ)": 1.55}, "dipole_e_Å": 0.48}, {"state": "the saddle", "is": "a saddle", "energy_eV": -0.09, "lengths_Å": {"Si295–Si24": 3.04, "H296–Si23": 2.14, "Si295–H296": 1.56}, "angles_deg": {"H296–Si295–Si24": 65, "Si295–H296–Si23": 166}, "imaginary_wavenumber_per_cm": 274, "stiff_vibrations_per_cm": [1571, 2160, 2204, 2222], "bonded_neighbours_Å": {"Si23": "Si55 2.36, Si54 2.41, Si27 2.51", "Si24": "Si55 2.37, Si56 2.41, Si28 2.52", "Si295": "H299 1.48, H298 1.48, H297 1.49, H296 1.56", "H296": "Si295 1.56"}, "loewdin_charges_e": {"Si23": 0.07, "Si24": 0.02, "Si295": 0.5, "H296": -0.1, "mean of all atoms": 0.04}, "moments_muB": {"cell": 0.0, "Si23": 0.31, "Si24": -0.29}, "gap_eV": {"r²SCAN+rVV10": 1.05, "HSE06-D3(BJ)": 1.32}, "dipole_e_Å": 0.43}, {"state": "the path's end", "is": "a minimum", "energy_eV": -2.49, "lengths_Å": {"Si295–Si24": 2.34, "H296–Si23": 1.49, "Si295–H296": 3.88}, "stiff_vibrations_per_cm": [2157, 2194, 2206, 2209], "bonded_neighbours_Å": {"Si23": "H296 1.49, Si55 2.39, Si54 2.40, Si27 2.51", "Si24": "Si295 2.34, Si55 2.39, Si56 2.40, Si28 2.51", "Si295": "H297 1.49, H299 1.49, H298 1.49, Si24 2.34", "H296": "Si23 1.49"}, "loewdin_charges_e": {"Si23": 0.17, "Si24": 0.03, "Si295": 0.41, "H296": -0.05, "mean of all atoms": 0.04}, "gap_eV": {"r²SCAN+rVV10": 1.42, "HSE06-D3(BJ)": 1.86}, "dipole_e_Å": 0.46}]}, "structures": {"about": "Positions in Å of the reacting groups and the atoms that hold them, with the vacuum along +z. The slab is periodic in its plane, so two bonded atoms may be printed a cell apart. The minima and saddles are r²SCAN+rVV10's.", "the path's start": "Si23 7.70 10.65 13.70; Si24 11.52 10.65 13.69; Si27 7.74 13.15 13.56; Si28 11.47 13.15 13.56; Si54 5.76 9.87 12.55; Si55 9.61 9.82 12.55; Si56 13.46 9.87 12.55; Si295 10.07 11.48 17.16; H296 9.47 12.44 16.20; H297 9.43 11.68 18.48; H298 9.82 10.10 16.69; H299 11.52 11.74 17.26", "the saddle": "Si23 7.77 10.66 13.67; Si24 11.45 10.63 13.73; Si27 7.76 13.16 13.55; Si28 11.46 13.15 13.56; Si54 5.77 9.86 12.58; Si55 9.62 9.83 12.47; Si56 13.43 9.87 12.59; Si295 10.13 9.86 16.37; H296 9.16 10.41 15.27; H297 9.14 9.69 17.46; H298 10.65 8.52 16.03; H299 11.19 10.75 16.92", "the path's end": "Si23 7.71 10.63 13.74; Si24 11.51 10.63 13.75; Si27 7.75 13.13 13.57; Si28 11.47 13.14 13.56; Si54 5.77 9.88 12.56; Si55 9.61 9.85 12.52; Si56 13.45 9.88 12.56; Si295 11.51 9.90 15.96; H296 7.72 10.14 15.15; H297 10.28 10.37 16.66; H298 11.55 8.42 16.03; H299 12.69 10.45 16.68"}, "run_times": ["relaxations with the learned potential PET-MAD and D3(BJ) (294 atoms): 71 s on 8 vCPUs (AMD EPYC).", "r²SCAN+rVV10 relaxation in our DFT code, with the learned potential PET-MAD choosing the steps, 7 runs (294 to 299 atoms): 147 to 1,146 s each on 16 vCPUs (AMD EPYC, Intel Xeon).", "a run of our DFT code that needed more memory, 10 runs (294 to 299 atoms): 165 to 495 s each on 16 vCPUs (AMD EPYC, Intel Xeon).", "r²SCAN+rVV10 single point in our DFT code, with a search for lower electronic states, 8 runs (294 to 299 atoms): 296 to 699 s each on 32 vCPUs (AMD EPYC).", "search for the step's paths with the learned potential PET-MAD and D3(BJ) (299 atoms): 2,023 s on 16 vCPUs (AMD EPYC).", "r²SCAN+rVV10 relaxation of a molecule in our DFT code, with the learned potential PET-MAD choosing the steps (5 atoms): 19 s on 8 vCPUs (AMD EPYC).", "r²SCAN+rVV10 single point of a molecule in our DFT code, with a search for lower electronic states (5 atoms): 20 s on 8 vCPUs (AMD EPYC).", "r²SCAN+rVV10 search for saddles and their ends in our DFT code, with the learned potential PET-MAD choosing the steps (299 atoms): 10,399 s on 16 vCPUs (AMD EPYC).", "r²SCAN+rVV10 single point in our DFT code, with a search for lower electronic states, 2 runs (299 atoms): 339 to 595 s each on 16 vCPUs (AMD EPYC).", "rev-vdW-DF2 single point of a molecule in our DFT code, with a search for lower electronic states (5 atoms): 10 s on 8 vCPUs (AMD EPYC).", "RPBE single point of a molecule in our DFT code, with a search for lower electronic states (5 atoms): 6 s on 8 vCPUs (AMD EPYC).", "HSE06-D3(BJ) single point of a molecule in our DFT code, with a search for lower electronic states (5 atoms): 15 s on 8 vCPUs (AMD EPYC).", "rev-vdW-DF2 single point in our DFT code, with a search for lower electronic states (294 atoms): 193 s on 32 vCPUs (AMD EPYC).", "RPBE single point in our DFT code, with a search for lower electronic states (294 atoms): 296 s on 16 vCPUs (AMD EPYC).", "HSE06-D3(BJ) single point in our DFT code, with a search for lower electronic states (294 atoms): 47 s on one H200.", "rev-vdW-DF2 single points on 3 structures in our DFT code, with a search for lower electronic states (299 atoms): 743 s on 32 vCPUs (AMD EPYC).", "RPBE single points on 3 structures in our DFT code, with a search for lower electronic states (299 atoms): 1,027 s on 16 vCPUs (AMD EPYC).", "HSE06-D3(BJ) single points on 3 structures in our DFT code, with a search for lower electronic states (299 atoms): 154 s on one H200.", "r²SCAN+rVV10 force constants by finite differences in our DFT code, 4 runs (294 to 299 atoms): 2,969 to 14,559 s each on 16 vCPUs (AMD EPYC, Intel Xeon).", "r²SCAN+rVV10 force constants by finite differences in our DFT code (5 atoms): 48 s on 8 vCPUs (AMD EPYC)."]}